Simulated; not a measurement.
{"formula": "Cu2MgSiSe4", "space_group": "Pmn2_1", "property": "point defect", "of": {"defect": "interstitial H"}, "method": {"name": "HSE06 supercell at one k-point, with the atoms relaxed from where r²SCAN left them after a search in PBEsol, and corrected for its size, with r²SCAN's changes of energy in a larger supercell of 160 atoms", "program": "VASP 6.6.1, with our DFT code for the band gap and the permittivities, and pydefect 0.10.1 for the correction", "known_error": "Hydrogen's levels were 0.09 eV from measured ones on average in eight semiconductors; those tests had no larger supercell and no relaxation in the hybrid."}, "notes": ["Charges from +1 to −1 were calculated, in a supercell of 64 atoms whose images lie 12.3 Å apart. There, at one mean-value k-point, away from Γ, VASP relaxed 35 defect structures with PBEsol, and then, with r²SCAN, the best at each charge that the defect held. A relaxation stops, often at its first step in the second functional, once it is predicted to gain under 4 meV more in the first or 8 meV in the second, and that gain is counted. One that runs out of steps may have up to 50 meV left. The size correction (after Kumagai and Oba) uses a static permittivity of 8.8 to 9.3 by axis.", "Only its likeliest places were calculated, so a lower one may have been missed. Only the nearest neighbours are listed, so longer bonds may be left out.", "The remaining notes are on the crystal's structure and ground state.", "r²SCAN puts Cu's and Ag's filled d levels too high, so such a compound's gap is typically 0.6 to 1.1 eV too narrow, and can close."], "structure": {"cell": {"a": 7.955, "b": 6.782, "c": 6.514}, "sites": [["Cu", "4b", 0.2474, 0.177, 0], ["Mg", "2a", 0, 0.3461, 0.4889], ["Si", "2a", 0, 0.6764, 0.9913], ["Se", "2a", 0, 0.3533, 0.8868], ["Se", "2a", 0, 0.6967, 0.344], ["Se", "4b", 0.2315, 0.8409, 0.8678]], "relaxed_in": "r²SCAN", "starting_structure": "a measured one from the Crystallography Open Database"}, "values": {"host_band_gap_eV": 2.18, "stable_charges": [1, -1], "transition_levels": [{"charges": "+1/-1", "above_valence_band_eV": 0.89, "below_conduction_band_eV": 1.29}]}, "ground_state": {"method": "r²SCAN", "program": "our DFT code", "energy_above_hull_meV_per_atom": 14, "magnetic_order": "none"}, "notes_on_the_results": {"notes": ["VASP then relaxed the perfect cell and three of the defect's structures in HSE06, on the same lattice. The perfect cell's atoms moved by up to 0.02 Å, which gained 0.08 eV, and the defect's structures were given the same moves beforehand. The valence-band top is the perfect cell's highest level, moved by r²SCAN's step from its k-point to the true top. The gap of 2.18 eV is HSE06's by our DFT code on r²SCAN's structure, plus the 0.08 eV by which relaxing widened it at the cell's k-point.", "With r²SCAN, VASP also relaxed the states that are stable or nearly so in a larger supercell, of 160 atoms whose images lie 15.9 Å apart, and corrected them likewise. That changed their energies by 0.00 eV at +1, +0.01 eV at 0 and 0.00 eV at −1. HSE06 wasn't run in that cell, and its energies at those charges are given the same changes.", "As the Fermi level rises through the gap, the defect's charge goes from +1 to −1. (+1/−1) lies 0.89 eV above the valence-band top and 1.29 eV below the conduction-band bottom. It takes more than one electron at once (negative U), and there the charge 0 lies 0.78 eV higher by a hydrogen-like estimate.", "Counting from the valence-band top, the study from r²SCAN's energies, in HSE06's gap of 2.10 eV on r²SCAN's structure, has (+1/−1) at 0.85 eV.", "At a charge of +1, it has 1 Se at 1.51 Å. At a charge of −1, it has 1 Si at 1.55 Å.", "The defect's own relaxation in HSE06 gained 0.03 eV at +1, 0.01 eV at 0 and 0.02 eV at −1.", "From H₂ gas at 1000 K and 1 bar, whatever else that would form, H⁺ costs 1.13 eV with the Fermi level at the valence-band top."]}, "run_times": {"this_property": ["Our DFT code, r²SCAN single point (16 atoms, 36 k-points): 23 s on 4 vCPUs (AMD EPYC).", "Our DFT code, HSE06 single point with band energies (16 atoms, 54 k-points, bands at 5 k-points): 5.0 min on 16 vCPUs (AMD EPYC).", "Our DFT code, r²SCAN single point with band energies (16 atoms, 54 k-points, bands at 4 k-points): 20 s on 4 vCPUs (AMD EPYC).", "Our DFT code, r²SCAN DFPT Γ-point phonons, permittivity and Born charges with their ground state (16 atoms, 72 k-points, further k-points of its own for the field's response): 10 min on 4 vCPUs (Intel Xeon 6975P-C).", "pydefect, finite-size charge corrections, 37 runs: 2 to 4 s each on 4 vCPUs, summing to 98 s.", "Its runs, timed or not, include those on the perfect crystal, and the semilocal search for the defect's structures."]}}